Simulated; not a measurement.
{"formula": "SnSe", "space_group": "Pnma", "property": "the band gap in LAK, TASK, mTASK or HLE17, semilocal stand-ins for a hybrid", "method": {"name": "a meta-GGA made for gaps, starting from the crystal as relaxed in r²SCAN+rVV10", "program": "VASP 6.6.1", "settings": {"functional": "mTASK"}, "run_in": "mTASK", "in_general": "Each meta-GGA is self-consistent on the ground state's structure and magnetic order, without spin–orbit coupling. In our tests against measured gaps, mean errors for s–p semiconductors and wide-gap insulators were: TASK +0.1 and −0.5 eV, mTASK +0.4 and +0.5, LAK −0.2 and −2.4, HLE17 −0.3 and −1.7, and r²SCAN −0.6 and −2.5. All were low for oxides with empty d shells, and TASK averaged −0.7 in oxides and fluorides. VASP gives the levels, and our own scripts find the band edges. Any check in GPAW calls Libxc through a wrapper of our own for LAK and HLE17, and makes some of its PAW files afresh."}, "structure": {"cell": {"a": 11.528, "b": 4.121, "c": 4.576}, "sites": [["Sn", "4c", 0.1179, 0.25, 0.1161], ["Se", "4c", 0.3536, 0.25, 0.0145]], "relaxed_in": "r²SCAN+rVV10", "starting_structure": "a calculated one from the Materials Project"}, "values": {"band_gap_in_mTASK_in_eV": 1.42, "excess_of_the_least_direct_gap_over_the_band_gap_in_mTASK_in_eV": 0.33}, "notes_on_the_results": {"notes": ["Band gap in mTASK, by VASP, on the structure that r²SCAN+rVV10 gave: 1.42 eV, indirect, from a point near k = (0, 0, 0.46) to a point near k = (0, 0.33, 0). The least direct gap is 1.75 eV, at a point near k = (0, 0.32, 0). Here k is in the reciprocal axes of the conventional cell.", "Band gap in r²SCAN+rVV10 itself, by our DFT code in the ground state: 0.87 eV, indirect, from a point near k = (0, 0, 0.33) to a point near k = (0, 0.32, 0)."]}, "run_times": {"this_calculation": ["VASP, mTASK ground state and band-edge search (8 atoms, 48 k-points): 3.0 min on 16 vCPUs (AMD EPYC)."]}}